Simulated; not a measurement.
{"material": "amorphous Hf₅₆Zr₃₆Sr₈ oxynitride with 45% N", "family": "amorphous high-κ oxides", "design": {"base": "Hf", "second": "Sr", "second_percent": 8, "third": "Zr", "third_percent": 36, "fourth": null, "fourth_percent": 0, "nitrogen": 45}, "nominal_atomic_percent": {"Hf": 21.81, "N": 27.47, "O": 33.58, "Sr": 3.12, "Zr": 14.02}, "method": "One cell of this glass, which learned potentials quenched from the melt and DFT then relaxed. One cell's values scatter about the glass's. Springs kept the hot anions from pairing. So fast a quench leaves more disorder than a real glass has, and the composition may really crystallise or unmix. VASP then calculated the cells in r²SCAN+rVV10 at one k-point, without spin. A cell counts as relaxed if no force is over 0.15 eV/Å. A learned potential proposes how the ions follow a strain or a field, and directions in which it slides are pinned. That can leave one cell's modulus a fifth too high. The moduli are Voigt's averages, an upper bound. Neighbours are counted within 1.32 times the cation's usual distance to its three nearest anions, and their means are over the cations. The mean bond length averages each kind of bond's median. The formation energy is from the elements' crystals and molecules, whose runs had their own cutoff and k-meshes, with no correction. The electrons' responses are plain r²SCAN's. The spectrum is of independent electrons on a finer mesh, with the empty bands raised by HSE06's shift. Tauc's line is fitted where α is 30,000 to 200,000 per cm, and no gap is given where it ends well below the cells' lowest transitions. The index is at 633 nm, from ε∞ in a finite field, with that spectrum's dispersion.", "check_against_measurements": {"summary": "Against measurements on dense films and bulk glasses of oxides and oxynitrides, this method's mean error, and its root-mean-square error in a change, were: density 1% low and 5% (45 cases); Young's modulus 18% low and 21% (29 cases); index 1% high and 3% (34 cases); dielectric constant κ 3% low and 37% (76 cases); Tauc gap 13% low and 23% (31 cases, and 1 with no value). Over amorphous materials of all sorts, they were 1% high and 2% for 50 bond lengths, and 1% high and 13% for 53 coordination numbers. No formation energy or thermal conductivity was compared.", "properties": {"density": {"bar": "met", "least_change_taken_as_resolved": "12%"}, "Young's modulus": {"bar": "missed, with an error in a change of 21% (23% among films), against a bar of 11% and 64% for predicting no change", "least_change_taken_as_resolved": "26%"}, "refractive index": {"bar": "missed, with an error in a change of 4.1% among films, against a bar of 3.5% and 19% for predicting no change", "least_change_taken_as_resolved": "7%"}, "dielectric constant κ": {"bar": "missed, with an error in a change of 37% (45% among films), against a bar of 15% and 90% for predicting no change", "least_change_taken_as_resolved": "57%"}, "Tauc gap": {"bar": "missed, with an error in a change of 23%, against a bar of 9% and 39% for predicting no change", "least_change_taken_as_resolved": "26%"}, "mean bond length": {"bar": "missed, with an error in a change of 2.7% among films, against a bar of 2% and 22% for predicting no change", "least_change_taken_as_resolved": "4%"}, "mean coordination number": {"bar": "missed, with an error in a change of 13% (15% among films), against a bar of 10% and 69% for predicting no change", "least_change_taken_as_resolved": "17%"}}}, "known_limit": "In the comparison with measurements, five of nine films with much La or Zr had a calculated κ of 1.6 to 1.8 times the measured one, though two of LaLuO₃ had a third too little. So a rise in κ that comes from adding either may not be real.", "atoms_in_the_cell": {"Hf": 22, "N": 28, "O": 33, "Sr": 3, "Zr": 14}, "density_g_per_cm3": 8.132, "youngs_modulus_gpa": 138.341, "mean_coordination": 5.872, "mean_bond_length_angstrom": 2.178, "formation_energy_ev_per_atom": -2.708, "static_dielectric_constant": 31.491, "refractive_index": 2.517, "tauc_gap_ev": 3.006, "bulk_modulus_gpa": 133.128, "shear_modulus_gpa": 52.133, "electronic_dielectric_constant": 5.896, "hse06_gap_between_levels_at_gamma_ev": 3.0, "failures": [], "structure_from_the_learned_potential": {"cubic_cell_side_angstrom": 10.939, "positions_angstrom": {"Hf": [[9.118, 9.848, 4.781], [6.65, 4.343, 5.778], [0.92, 8.364, 6.841], [8.178, 4.731, 2.901], [4.118, 2.916, 7.052], [4.446, 4.861, 2.721], [6.276, 2.61, 0.994], [1.253, 3.384, 5.991], [3.43, 10.147, 4.988], [5.152, 1.865, 4.223], [7.214, 2.229, 8.999], [3.623, 7.061, 10.567], [0.733, 10.169, 2.879], [9.1, 2.392, 6.386], [9.188, 5.695, 7.142], [3.215, 0.42, 0.964], [3.172, 7.721, 2.96], [6.423, 6.722, 0.955], [0.452, 6.56, 4.342], [6.385, 7.517, 4.706], [2.089, 1.835, 3.535], [3.356, 2.95, 10.083]], "N": [[1.55, 6.87, 10.472], [3.186, 2.456, 5.244], [2.232, 3.276, 7.897], [1.645, 10.896, 4.472], [9.009, 3.222, 1.643], [5.631, 9.94, 8.567], [7.173, 3.931, 10.166], [9.636, 10.823, 2.903], [5.142, 2.601, 8.875], [8.109, 0.932, 7.698], [2.608, 0.962, 9.865], [4.916, 4.854, 7.018], [8.106, 9.047, 9.415], [5.626, 6.984, 9.87], [10.65, 8.243, 8.598], [1.203, 3.561, 10.349], [4.282, 2.253, 0.815], [10.103, 5.442, 9.11], [6.68, 1.371, 2.708], [8.211, 3.448, 4.533], [4.308, 6.713, 1.512], [6.208, 4.517, 1.694], [2.407, 8.126, 5.176], [7.505, 6.194, 5.835], [6.903, 8.707, 1.187], [7.494, 9.031, 3.907], [1.345, 0.901, 1.779], [7.678, 9.338, 6.61]], "O": [[5.941, 2.174, 6.133], [3.766, 5.034, 9.861], [9.949, 5.718, 3.243], [10.812, 0.017, 9.351], [10.279, 4.181, 6.396], [9.553, 2.454, 9.578], [2.164, 6.702, 7.675], [1.809, 5.266, 5.369], [5.11, 7.789, 6.449], [0.458, 2.799, 4.169], [7.841, 3.765, 7.417], [2.906, 3.642, 2.682], [3.242, 9.071, 10.234], [10.461, 9.786, 6.372], [0.022, 1.842, 7.008], [3.962, 0.133, 6.764], [8.614, 0.847, 5.159], [1.972, 9.555, 8.035], [5.027, 10.435, 0.927], [2.332, 9.228, 1.933], [10.387, 8.778, 0.349], [7.206, 0.996, 10.655], [4.693, 8.905, 3.698], [5.613, 10.88, 4.855], [10.683, 8.482, 3.947], [7.795, 6.447, 8.528], [1.717, 6.372, 2.819], [3.895, 0.594, 3.154], [8.519, 6.132, 0.581], [7.074, 6.518, 3.028], [5.449, 3.894, 4.198], [4.441, 6.321, 4.218], [10.528, 6.882, 6.196]], "Sr": [[9.073, 7.986, 2.223], [9.708, 0.578, 0.431], [0.765, 4.277, 1.854]], "Zr": [[3.585, 10.49, 8.679], [3.475, 6.437, 6.158], [8.671, 1.743, 3.246], [9.349, 10.083, 8.07], [1.245, 5.33, 9.174], [9.136, 4.168, 10.579], [9.305, 7.402, 9.906], [0.69, 1.963, 8.996], [6.663, 8.081, 7.922], [5.716, 5.026, 9.028], [6.511, 9.938, 10.488], [1.054, 8.889, 10.036], [6.379, 0.033, 6.782], [6.124, 10.104, 2.751]]}}, "structure_relaxed_by_dft": {"cubic_cell_side_angstrom": 10.926, "positions_angstrom": {"Hf": [[9.135, 9.83, 4.76], [6.638, 4.322, 5.774], [0.919, 8.38, 6.812], [8.151, 4.722, 2.91], [4.097, 2.892, 7.069], [4.444, 4.851, 2.696], [6.261, 2.57, 0.99], [1.241, 3.372, 5.987], [3.43, 10.14, 4.973], [5.125, 1.871, 4.23], [7.226, 2.229, 8.991], [3.607, 7.07, 10.559], [0.737, 10.136, 2.862], [9.103, 2.387, 6.362], [9.175, 5.684, 7.13], [3.194, 0.344, 0.954], [3.173, 7.688, 2.982], [6.426, 6.708, 0.95], [0.439, 6.529, 4.355], [6.374, 7.503, 4.694], [2.078, 1.834, 3.509], [3.352, 2.958, 10.129]], "N": [[1.537, 6.88, 10.46], [3.188, 2.442, 5.219], [2.22, 3.308, 7.88], [1.642, 10.868, 4.464], [8.996, 3.219, 1.652], [5.621, 9.945, 8.55], [7.161, 3.948, 10.151], [9.624, 10.783, 2.892], [5.136, 2.609, 8.887], [8.107, 0.946, 7.672], [2.593, 0.982, 9.861], [4.909, 4.843, 7.015], [8.1, 9.037, 9.4], [5.612, 7.019, 9.853], [10.63, 8.249, 8.573], [1.206, 3.565, 10.341], [4.278, 2.224, 0.845], [10.091, 5.449, 9.104], [6.674, 1.371, 2.706], [8.201, 3.423, 4.53], [4.31, 6.694, 1.504], [6.214, 4.496, 1.692], [2.404, 8.105, 5.151], [7.509, 6.165, 5.8], [6.926, 8.686, 1.187], [7.49, 9.017, 3.915], [1.334, 0.879, 1.759], [7.677, 9.329, 6.616]], "O": [[5.928, 2.183, 6.126], [3.774, 5.042, 9.875], [9.926, 5.704, 3.243], [10.81, 0.011, 9.347], [10.269, 4.189, 6.366], [9.518, 2.442, 9.578], [2.189, 6.708, 7.671], [1.793, 5.253, 5.369], [5.104, 7.779, 6.439], [0.44, 2.769, 4.168], [7.844, 3.758, 7.395], [2.885, 3.637, 2.671], [3.224, 9.111, 10.25], [10.457, 9.785, 6.362], [0.034, 1.854, 7.01], [3.946, 0.171, 6.75], [8.628, 0.84, 5.143], [1.981, 9.544, 8.02], [5.047, 10.42, 0.935], [2.368, 9.22, 1.943], [10.378, 8.79, 0.35], [7.199, 0.992, 10.646], [4.707, 8.884, 3.694], [5.601, 10.874, 4.844], [10.683, 8.462, 3.949], [7.776, 6.451, 8.508], [1.698, 6.369, 2.816], [3.883, 0.581, 3.148], [8.522, 6.132, 0.582], [7.041, 6.519, 3.01], [5.449, 3.89, 4.18], [4.429, 6.304, 4.203], [10.52, 6.88, 6.203]], "Sr": [[9.072, 7.958, 2.226], [9.678, 0.546, 0.423], [0.739, 4.291, 1.86]], "Zr": [[3.582, 10.507, 8.657], [3.479, 6.41, 6.156], [8.671, 1.729, 3.238], [9.319, 10.075, 8.046], [1.251, 5.341, 9.156], [9.115, 4.173, 10.57], [9.301, 7.412, 9.905], [0.689, 1.963, 8.997], [6.627, 8.077, 7.928], [5.711, 5.035, 9.019], [6.51, 9.912, 10.488], [1.038, 8.92, 10.004], [6.386, 0.027, 6.757], [6.125, 10.1, 2.76]]}}, "run_times": ["melt and quench on the learned potential PET-MAD-S 1.6 (with VASP's single points, to correct its pressure), 6 runs (100 to 103 atoms): 10,131 to 13,325 s each on 4 vCPUs (AMD EPYC).", "r²SCAN+rVV10 relaxation in VASP, 6 runs (100 to 103 atoms): 281 to 1,862 s each on 16 vCPUs (AMD EPYC, Intel Xeon).", "r²SCAN response to a field in VASP, 4 runs (100 to 103 atoms): 1,172 to 2,588 s each on 16 vCPUs (AMD EPYC, Intel Xeon).", "r²SCAN+rVV10 force constants in VASP, 4 runs (100 to 103 atoms): 473 to 819 s each on 16 vCPUs (AMD EPYC).", "r²SCAN+rVV10 elastic constants in VASP, 6 runs (100 to 103 atoms): 718 to 1,952 s each on 16 vCPUs (AMD EPYC, Intel Xeon).", "HSE06 levels in VASP, 4 runs (100 to 103 atoms): 171 to 562 s each on 16 vCPUs (AMD EPYC, Intel Xeon).", "r²SCAN optical spectrum in VASP, 4 runs (100 to 103 atoms): 710 to 1,442 s each on 16 vCPUs (AMD EPYC, Intel Xeon)."]}